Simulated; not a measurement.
{"material": "amorphous As₂₅Te₅₇Se₁₈", "nominal_atomic_percent": {"As": 25.0, "Se": 18.0, "Te": 57.0}, "how_its_cells_were_made": "A learned potential (a NEP) cooled 6 melts of about 100 atoms (starting temperature 1200 K) at 0.7 K/ps, under 0.3 GPa, and another, PET-MAD, annealed them. VASP, in r²SCAN+rVV10 without spin, then relaxed each glass's atoms and volume at 0 K. The melts were cooled under a load, which was chosen to bring six trial glasses near their measured densities. So fast a quench leaves more disorder than a real glass has, and the composition may really crystallise or unmix.", "cell": "Number 1 of 6. One cell's values scatter about the glass's.", "atoms_in_the_cell": {"As": 24, "Se": 18, "Te": 56}, "structure": {"method": "A learned potential's quench, last relaxed in r²SCAN+rVV10 by our DFT code.", "cubic_cell_side_angstrom": 14.857, "positions_angstrom": {"As": [[14.83, 9.78, 6.68], [0.33, 7.08, 12.92], [6.28, 11.32, 14.53], [10.13, 5.17, 7.14], [3.14, 8.53, 7.76], [14.17, 10.06, 1.18], [10.54, 8.87, 1.29], [13.01, 13.72, 10.72], [13.34, 13.02, 14.31], [3.68, 3.98, 4.16], [12.61, 2.77, 7.23], [0.87, 4.77, 8.54], [1.93, 0.29, 4.66], [5.92, 10.71, 8.19], [8.62, 11.37, 0.65], [8.92, 5.18, 12.33], [13.07, 1.47, 2.57], [4.13, 1.02, 2.04], [8.19, 13.2, 7.52], [10.68, 8.24, 5.04], [11.04, 10.19, 6.52], [7.28, 14.65, 9.47], [0.75, 2.8, 10.03], [11.69, 7.18, 12.81]], "Se": [[4.23, 0.84, 4.7], [11.5, 14.85, 3.61], [3.51, 10.74, 8.65], [10.28, 6.52, 10.9], [5.94, 12.62, 6.77], [14.11, 10.81, 13.71], [13.47, 5.58, 12.32], [11.94, 6.34, 8.23], [1.97, 8.97, 5.66], [14.3, 11.73, 10.51], [8.88, 7.05, 6.25], [9.88, 9.95, 14.04], [10.23, 5.94, 14.28], [3.89, 3.41, 1.87], [11.59, 13.28, 12.65], [1.82, 0.34, 2.18], [0.55, 12.2, 7.04], [5.79, 13.19, 10.67]], "Te": [[5.43, 12.73, 1.73], [3.66, 1.14, 14.06], [9.45, 11.81, 5.11], [11.91, 1.76, 0.2], [3.88, 1.41, 10.25], [13.06, 10.19, 4.25], [2.82, 3.94, 12.63], [3.07, 12.3, 13.45], [13.2, 13.58, 5.09], [2.39, 12.58, 5.28], [8.29, 4.49, 8.95], [8.3, 2.67, 1.6], [12.32, 3.79, 3.62], [7.25, 14.0, 12.71], [7.06, 4.99, 0.68], [0.02, 4.49, 1.37], [9.67, 1.99, 9.49], [12.91, 7.74, 0.98], [3.31, 4.71, 7.49], [1.93, 5.77, 14.66], [8.5, 0.73, 6.53], [9.86, 2.67, 12.23], [1.86, 9.2, 1.46], [14.81, 3.8, 6.23], [13.0, 2.79, 9.84], [6.37, 7.65, 13.11], [14.18, 2.16, 13.58], [2.22, 6.36, 11.16], [9.99, 11.08, 10.43], [9.32, 13.95, 0.31], [0.48, 14.41, 13.21], [6.6, 7.11, 9.24], [2.53, 9.78, 12.58], [9.57, 3.38, 3.9], [7.83, 14.05, 2.63], [4.85, 5.01, 9.78], [5.84, 8.88, 0.66], [5.73, 1.37, 8.11], [0.69, 6.34, 3.39], [0.35, 8.49, 8.96], [13.3, 0.24, 7.49], [12.77, 9.73, 9.94], [5.17, 10.27, 4.2], [2.3, 11.9, 1.36], [3.52, 6.5, 3.3], [9.11, 9.37, 8.4], [1.61, 0.67, 8.8], [11.11, 13.26, 8.92], [5.61, 8.56, 6.46], [6.24, 4.16, 4.97], [7.85, 9.92, 3.78], [4.88, 9.22, 11.3], [11.43, 11.21, 2.22], [12.76, 6.83, 5.87], [6.76, 6.2, 3.2], [6.28, 1.7, 13.31]]}}, "density": {"method": "The volume that VASP's r²SCAN+rVV10 gave after the learned potential's quench.", "known_error": "It was about 4% under the measured density in 32 chalcogenide glasses and films.", "g_per_cm3": 5.25}, "thermal_conductivity": {"method": "Calculated by the harmonic theory of Allen and Feldman, in r²SCAN+rVV10 without spin, by our plane-wave PAW DFT code. That relaxed the cell's atoms again at its volume, to 0.003 eV/Å, and found its force constants by perturbation theory, at 300 eV and Γ. They were interpolated to 4×4×4 wavevectors. The long-ranged forces of the Born charges are left out in this cell, where the filled and empty levels at that k-point, which may be a defect's, lie within 0.5 eV, and the levels there are smeared by 0.05 eV. A mode's diffusivity sums its couplings to the others by the heat flux, and we gave that sum's delta function a Gaussian's standard deviation of 0.28 meV, which is four spacings of the lower half of the modes. The modes have Bose–Einstein statistics, and the structure is frozen at every temperature. Anharmonicity, the long free paths of sound waves, any electrons' heat and a film's interfaces are left out.", "known_error": "It usually reads low, and it failed its check on changes. For about 35 chalcogenide glasses and films at room temperature, it gave a median of about 0.75 of the measured value, and 0.6 to 1.15 for eight in ten. Most bulk selenides read about 0.7, as did Ge₂Sb₂Te₅, the best-measured film, while one laboratory's films and two Te-rich glasses mostly read high. It followed the changes among bulk Ge–Ga–Se glasses, but among like tellurides it did worse than assuming none. Other temperatures are unchecked, and many such glasses soften or crystallise below 600 K.", "at_300_k_w_per_m_k": 0.125, "along_x_y_and_z_at_300_k_w_per_m_k": [0.138, 0.121, 0.116], "by_temperature_w_per_m_k": {"100 K": 0.119, "150 K": 0.122, "200 K": 0.124, "250 K": 0.125, "300 K": 0.125, "400 K": 0.125, "500 K": 0.126, "600 K": 0.126}}, "run_times": ["r²SCAN+rVV10 relaxation, perturbation theory and Allen–Feldman sums in our DFT code (98 atoms): 1,197 s on 16 vCPUs (AMD EPYC)."]}